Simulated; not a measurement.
{"formula": "Bi2MoO6", "space_group": "P2_1/c", "property": "relaxed structure and ground state", "method": {"name": "r²SCAN", "program": "dft", "spin_orbit_shift_from": {"band gap": "r²SCAN+SOC", "formation energy": "r²SCAN+SOC"}, "in_general": "The crystal is relaxed with density functional theory in a plane-wave PAW code, using r²SCAN, a meta-GGA functional, with spin. DFT starts from a learned potential's guess (PET-MAD or PET-OMat) where that lies near the starting structure, and from the starting structure too where the guess goes far. A few collinear magnetic orders are tried wherever a moment survives, and the relaxation keeps the starting symmetry unless such an order lowers it. All this is at 0 K, for perfectly ordered crystals, without zero-point energy, spin–orbit coupling, a Hubbard U or long-range dispersion forces."}, "values": {"volume_Å3_per_atom": 15.17, "density_g_per_cm3": 7.42, "formation_energy_eV_per_atom": -1.738, "cohesive_energy_eV_per_atom": 4.76, "band_gap_eV": 2.9, "least_direct_gap_eV": 2.9, "formation_energy_with_spin_orbit_eV_per_atom": -1.632, "band_gap_with_spin_orbit_eV": 2.81, "magnetic_order": "none"}, "structure": {"cell": {"a": 17.296, "b": 22.561, "c": 5.6, "beta": 90.56}, "sites": [["Bi", "4e", 0.0717, 0.1928, 0.022], ["Bi", "4e", 0.0906, 0.6908, 0.0702], ["Bi", "4e", 0.0908, 0.5697, 0.495], ["Bi", "4e", 0.2414, 0.5696, 0.9988], ["Bi", "4e", 0.2418, 0.1957, 0.4982], ["Bi", "4e", 0.2438, 0.6886, 0.5662], ["Bi", "4e", 0.4066, 0.6944, 0.9871], ["Bi", "4e", 0.4113, 0.0649, 0.4972], ["Mo", "4e", 0.0844, 0.0681, 0.5028], ["Mo", "4e", 0.2666, 0.0614, 0.0024], ["Mo", "4e", 0.416, 0.183, 0.0092], ["Mo", "4e", 0.4189, 0.5563, 0.5074], ["O", "4e", 0.0147, 0.0934, 0.7077], ["O", "4e", 0.0144, 0.2481, 0.2813], ["O", "4e", 0.0348, 0.0415, 0.2522], ["O", "4e", 0.0438, 0.6549, 0.4098], ["O", "4e", 0.1381, 0.0084, 0.6226], ["O", "4e", 0.1381, 0.1333, 0.4125], ["O", "4e", 0.1657, 0.6149, 0.7474], ["O", "4e", 0.1681, 0.7498, 0.2603], ["O", "4e", 0.1726, 0.6158, 0.2485], ["O", "4e", 0.1801, 0.2486, 0.7494], ["O", "4e", 0.2051, 0.0081, 0.1226], ["O", "4e", 0.2082, 0.1153, 0.8734], ["O", "4e", 0.2993, 0.6511, 0.9057], ["O", "4e", 0.3137, 0.0994, 0.2548], ["O", "4e", 0.3199, 0.0266, 0.7606], ["O", "4e", 0.3404, 0.228, 0.1214], ["O", "4e", 0.349, 0.7462, 0.2461], ["O", "4e", 0.3518, 0.604, 0.3705], ["O", "4e", 0.3675, 0.509, 0.7119], ["O", "4e", 0.3723, 0.1392, 0.7757], ["O", "4e", 0.4591, 0.1431, 0.252], ["O", "4e", 0.473, 0.5216, 0.2722], ["O", "4e", 0.4775, 0.6008, 0.693], ["O", "4e", 0.4881, 0.2272, 0.884]], "relaxed_in": "r²SCAN", "starting_structure": "a measured one from the Crystallography Open Database", "before_relaxation": {"space_group": "P2_1/c", "cell": {"a": 17.244, "b": 22.429, "c": 5.586, "beta": 90.49}, "sites": [["Bi", "4e", 0.0728, 0.1925, 0.0183], ["Bi", "4e", 0.0895, 0.6906, 0.0668], ["Bi", "4e", 0.0912, 0.5691, 0.4962], ["Bi", "4e", 0.2421, 0.5694, 0.9992], ["Bi", "4e", 0.2432, 0.1954, 0.4969], ["Bi", "4e", 0.2439, 0.6887, 0.563], ["Bi", "4e", 0.4067, 0.6938, 0.9903], ["Bi", "4e", 0.4111, 0.0641, 0.4994], ["Mo", "4e", 0.0837, 0.0686, 0.4985], ["Mo", "4e", 0.2672, 0.0616, 0.0025], ["Mo", "4e", 0.4161, 0.1829, 0.0125], ["Mo", "4e", 0.4179, 0.5567, 0.5033], ["O", "4e", 0.0128, 0.0942, 0.7], ["O", "4e", 0.0151, 0.2485, 0.276], ["O", "4e", 0.0359, 0.0424, 0.246], ["O", "4e", 0.0439, 0.6556, 0.411], ["O", "4e", 0.1361, 0.0092, 0.62], ["O", "4e", 0.1364, 0.134, 0.411], ["O", "4e", 0.1659, 0.6149, 0.749], ["O", "4e", 0.1684, 0.7495, 0.258], ["O", "4e", 0.172, 0.6158, 0.252], ["O", "4e", 0.1813, 0.2485, 0.748], ["O", "4e", 0.2039, 0.0088, 0.122], ["O", "4e", 0.2088, 0.1157, 0.871], ["O", "4e", 0.2982, 0.652, 0.904], ["O", "4e", 0.3129, 0.0991, 0.259], ["O", "4e", 0.3198, 0.0256, 0.76], ["O", "4e", 0.3415, 0.2281, 0.128], ["O", "4e", 0.3498, 0.7453, 0.253], ["O", "4e", 0.3515, 0.6045, 0.366], ["O", "4e", 0.3659, 0.5092, 0.709], ["O", "4e", 0.3733, 0.1375, 0.781], ["O", "4e", 0.4604, 0.1445, 0.253], ["O", "4e", 0.472, 0.5223, 0.269], ["O", "4e", 0.4753, 0.6016, 0.689], ["O", "4e", 0.4882, 0.2275, 0.883]]}}, "measured": ["The calculation began from the structure of COD 1525625 (Begue et al., Solid State Sciences, 2000)."], "notes_on_the_results": {"notes": ["Relaxed Bi₂MoO₆: space group P2_1/c, 144 atoms in the primitive cell, 15.17 Å³ per atom, 7.42 g/cm³", "Neighbours: Bi1 has 8 O (3 at 2.13 to 2.21 and 5 at 2.62 to 3.06 Å). Bi2 has 7 O at 2.16 to 3.00 Å [1 more O at 3.24 Å]. Bi3 has 7 O (3 at 2.14 to 2.24 and 4 at 2.54 to 2.86 Å) [1 more O at 3.05 Å]. Bi4 and Bi7 have 7 O (3 at 2.12 to 2.17 and 4 at 2.61 to 2.97 Å) [distorted BiO₃ trigonal pyramid; 1 more O at 3.04 to 3.12 Å]. Bi5 has 8 O (4 at 2.14 to 2.52 and 4 at 2.82 to 3.01 Å). Bi6 has 8 O at 2.20 to 2.89 Å. Bi8 has 8 O at 2.29 to 2.70 Å. Mo1, Mo2, Mo3 and Mo4 have 4 O at 1.74 to 1.84 Å [MoO₄ tetrahedron, angles 104 to 123°]. O1, O6, O14, O15, O16, O20 and O21 have 1 Mo at 1.77 to 1.84 Å and 2 Bi (1 at 2.29 to 2.54 and 1 at 2.80 to 3.01 Å). O2 has 4 Bi (3 at 2.13 to 2.39 and 1 at 3.00 Å). O3 and O12 have 1 Mo at 1.74 Å and 1 Bi at 2.64 to 2.84 Å (Mo–O–Bi 129 to 137°). O4 and O13 have 3 Bi at 2.14 to 2.28 Å. O5, O11, O18, O22, O23 and O24 have 1 Mo at 1.74 to 1.80 Å and 2 Bi at 2.61 to 2.95 Å. O7 and O9 have 4 Bi (3 at 2.12 to 2.42 and 1 at 2.71 to 2.82 Å). O8 has 4 Bi (2 at 2.16 to 2.20 and 2 at 2.55 to 2.58 Å, the nearest two 121° apart). O10 has 4 Bi (2 at 2.14 to 2.15 and 2 at 2.62 to 2.74 Å, the nearest two 120° apart). O17 has 4 Bi (2 at 2.12 to 2.14, 1 at 2.54 and 1 at 2.88 Å, the nearest two 124° apart). O19 has 1 Mo at 1.81 Å and 1 Bi at 2.42 Å (Mo–O–Bi 132°). The shortest Bi–Bi distance is 3.62 Å, Bi–Mo 3.72 Å and Mo–Mo 3.74 Å.", "Formation energy: −1.738 eV per atom, from rhombohedral Bi (space group R-3m), bcc Mo (space group Im-3m) and O₂ molecules.", "Magnetism: no moments survive from a start with parallel spins.", "Band gap (r²SCAN): 2.90 eV, direct, at a point near k = (0.29, 0, 0.49). The conduction bands are as low at the zone-boundary point k = (0, 0.5, 0.5), to within 0.01 eV. Here k is in the reciprocal axes of the conventional cell.", "Band gap in r²SCAN, with spin–orbit coupling: 2.81 eV, against 2.90 eV without it. With it the least direct gap is 2.84 eV.", "In r²SCAN the coupling raises the formation energy by 0.106 eV per atom, to −1.632."]}, "run_times": {"this_calculation": ["The learned potential PET-MAD, first guess at the structure, which DFT may not use (144 atoms): 48 s on 4 vCPUs (AMD EPYC).", "r²SCAN single point, 2 runs (144 atoms): 30 s (4 k-points) and 1.7 min (6 k-points, spin-polarised) on 16 vCPUs.", "r²SCAN relaxation, 2 runs (144 atoms): 3.4 min (6 k-points, 10 steps) and 6.5 min (28 k-points, 2 steps) on 16 vCPUs (Intel Xeon).", "r²SCAN single point with band energies, 5 runs (144 atoms, 6 k-points): from 2.2 min (bands at 26 k-points) to 11 min (bands at 45 k-points) on 16 vCPUs, summing to 29 min.", "r²SCAN+SOC single point with band energies (144 atoms, 4 k-points, bands at 14 k-points): 18 min on 16 vCPUs (Intel Xeon).", "Together these used 16 vCPU-hours."]}}